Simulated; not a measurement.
{"material": "Na2AuSn3", "space_group": "P6_3/mmc (194)", "method": "Plane-wave PAW DFT in our DFT code, on a perfect, fully ordered crystal, which may really be disordered, or stable only at another pressure or temperature. The main method, r²SCAN, relaxed it at 0 K within its space group, and searched its primitive cell for a lower electronic or magnetic state. Its Fermi surface is in r²SCAN, PBEsol, LAK (the meta-GGA of Lebeda, Aschebrock and Kümmel), HSE06 and r²SCAN with spin–orbit coupling, all from that structure and any moments, with no further search. Spin–orbit coupling is left out unless it's named. The interpolated bands were cut into sheets at a row of energies, for a thermal mean at 295 K, and Chambers's formula was summed over the electrons' semiclassical orbits on them, without magnetic breakdown. Except in any section on phonons, the scattering isn't calculated. Every state is assumed to have either the same mean free path λ or the same relaxation time, whose size then cancels from the weak-field Hall coefficient. In r²SCAN, PBEsol, LAK, HSE06 and r²SCAN with spin–orbit coupling the sheets are the program's coarser ones, since the run with the usual ones failed. The Hall tensors for assumed scattering in r²SCAN, PBEsol, LAK, HSE06 and r²SCAN with spin–orbit coupling, at 295 K, and any bands' parts of them, come instead from further runs, in which our own code summed the weak-field limit of Chambers's formula over the sheets' triangles, with no orbits. Those sheets were cut at the usual accuracy.", "definitions": "The Hall tensor R is that of E = (R B) × J, and is negative for electrons. Its mean is a third of its trace. The Hall density is 1/|eR|, from that mean, and counts the carriers only for a single round pocket. ρλ is the resistivity times an equal path, and its mean is that of the mean conductivity. The Hall mobility is the size of the mean R over the mean resistivity, so in an anisotropic metal it mixes directions. It's left out where the anisotropy is extreme, or puts it above the mobility for every choice of axes. The ballistic conductance is per area of the named plane. x lies along a, y in the plane of a and b, and z at right angles to both.", "tests": "Our tests, as shares of a Hall tensor's largest component (or of 0.5e-10 m³/C, if that is more), for assumed scattering: in the main method, finer meshes and sheets moved about 4,000 metals' tensors at 0 K by a median 0.3%, about one in 100 by over 10%, and the worst by 56%. Our own sum over the triangles stands in for the orbits where the usual sheets failed, where ρλ differs over tenfold between directions, or where the tensors at 0 and 295 K lie very far apart. In PBEsol, VASP with BoltzTraP2 repeated 131 cells of up to 8 atoms within a median 2.5% for equal paths and 5% for equal times, though a tenth were over about 20% off, and the worst 73%. The finer settings moved the mean transverse magnetoresistance at 100 T nm by a median 0.3% of itself and up to 20%, where it's over 0.001%. HSE06's k-mesh is twice as coarse as the others', and neither it nor the phonons' meshes were tested.", "lab_check": "Our Hall coefficients missed their lab check, which was fixed beforehand for equal paths. In 15 nonmagnetic compounds at room temperature, two of them silicides and none an aluminide, the main method's differed from the measured ones by a median 59%, with one sign wrong, and 5 of 14 elements' signs were wrong too. For equal times the compounds' differed by 57%, with no sign wrong. With the phonons' own scattering they differed by 39%, with no sign wrong, in the 14 that gave a value. Most of the measurements are of films or were read off figures, and three doubtful ones were left out. Other studies of three of our worst misses, which we looked for only afterwards, differ from those used by up to tenfold and lie nearer to ours, so these figures may overstate our errors up to twofold.", "doubts": ["Some of these results are doubtful; see the notes after them."], "with_the_phonons'_scattering": "Its phonons weren't calculated, so its stability is unchecked too.", "Hall_coefficient_at_295_K_for_assumed_scattering_1e-10_m3_C": {"r²SCAN": {"equal_mean_free_paths": {"field along a": -14.7, "field along c": 10.2, "mean": -6.44}, "equal_relaxation_times": {"field along a": 5.24, "field along c": 11.5, "mean": 7.34}}, "PBEsol": {"equal_mean_free_paths": {"field along a": -30.0, "mean": -17.8}, "equal_relaxation_times": {"field along a": -14.0, "field along c": 8.97, "mean": -6.31}}, "LAK": {"equal_mean_free_paths": {"field along a": -8.96, "field along c": 10.4, "mean": -2.49}, "equal_relaxation_times": {"field along a": 10.9, "field along c": 6.66, "mean": 9.5}}, "HSE06": {"equal_mean_free_paths": {"field along a": -8.06, "field along c": 11.8, "mean": -1.43}, "equal_relaxation_times": {"field along a": 10.9, "field along c": 15.5, "mean": 12.4}}, "r²SCAN with spin–orbit coupling": {"equal_mean_free_paths": {"field along a": -11.7, "field along c": 11.9, "mean": -3.83}, "equal_relaxation_times": {"field along a": 8.93, "field along c": 41.2, "mean": 19.7}}}, "its_mean_for_equal_paths": {"sign": "All 5 methods with a value have it negative, though they share that assumption.", "range_across_methods_1e-10_m3_C": 16.4, "as_percent_of_their_mean_size": 260.0, "equal_times_give_the_opposite_sign_in": ["r²SCAN", "LAK", "HSE06", "r²SCAN with spin–orbit coupling"]}, "from_that_mean": {"PBEsol": {"sign": "as of electrons", "Hall_density_1e22_per_cm3": 0.351, "Hall_density_per_atom": 0.0896, "Hall_mobility_for_each_nm_of_path_cm2_V_s": 3.74}}, "by_band_in_r²SCAN_for_equal_paths": {"about": "The bands near the Fermi level, upwards in energy, but for those with next to no part. Two that a screw axis sticks together on a face of the zone count as one.", "bands": [{"percent_of_the_conductivity": 0.0, "part_of_the_mean_Hall_coefficient_1e-10_m3_C": 0.021}, {"percent_of_the_conductivity": 54.8, "part_of_the_mean_Hall_coefficient_1e-10_m3_C": 35.4}, {"percent_of_the_conductivity": 45.2, "part_of_the_mean_Hall_coefficient_1e-10_m3_C": -41.8}]}, "magnetoresistance": {"about": "The rise of the resistivity in a field, in % and to no finer than 0.001, for equal paths. It depends only on the field times the path. A mean is over fields and currents along x, y and z. These values have no lab check.", "transverse_mean": {"r²SCAN": {"100 T nm": 7.3, "1000 T nm": 150.0}, "PBEsol": {"100 T nm": 6.4, "1000 T nm": 140.0}, "LAK": {"100 T nm": 7.6, "1000 T nm": 150.0}, "HSE06": {"100 T nm": 7.6, "1000 T nm": 160.0}, "r²SCAN with spin–orbit coupling": {"100 T nm": 6.4, "1000 T nm": 150.0}}, "longitudinal_mean": {"r²SCAN": {"100 T nm": 3.9, "1000 T nm": 43.0}, "PBEsol": {"100 T nm": 3.2, "1000 T nm": 40.0}, "LAK": {"100 T nm": 3.9, "1000 T nm": 43.0}, "HSE06": {"100 T nm": 3.9, "1000 T nm": 45.0}, "r²SCAN with spin–orbit coupling": {"100 T nm": 3.1, "1000 T nm": 40.0}}, "in_r²SCAN_at_100_T_nm": {"field along x": {"current along x": 3.8, "current along y": 7.4, "current along z": 6.7}, "field along y": {"current along x": 7.2, "current along y": 4.2, "current along z": 6.7}, "field along z": {"current along x": 8.0, "current along y": 8.0, "current along z": 3.6}}}, "Fermi_surface": {"r²SCAN": {"rho_lambda_1e-16_ohm_m2": {"along a": 70.4, "along c": 76.9, "mean": 72.5}, "mean_speed_1e5_m_s": 5.54, "ballistic_conductance_1e15_S_m2": {"(0001)": 0.103, "(10-10)": 0.104, "(11-20)": 0.108, "(10-11)": 0.101}}, "PBEsol": {"rho_lambda_1e-16_ohm_m2": {"along a": 49.2, "along c": 44.6, "mean": 47.5}, "mean_speed_1e5_m_s": 4.91, "ballistic_conductance_1e15_S_m2": {"(0001)": 0.168, "(10-10)": 0.152, "(11-20)": 0.158, "(10-11)": 0.159}}, "LAK": {"rho_lambda_1e-16_ohm_m2": {"along a": 77.5, "along c": 89.8, "mean": 81.2}, "mean_speed_1e5_m_s": 5.76, "ballistic_conductance_1e15_S_m2": {"(0001)": 0.0896, "(10-10)": 0.0939, "(11-20)": 0.0975, "(10-11)": 0.0893}}, "HSE06": {"rho_lambda_1e-16_ohm_m2": {"along a": 75.1, "along c": 79.3, "mean": 76.5}, "mean_speed_1e5_m_s": 6.3, "ballistic_conductance_1e15_S_m2": {"(0001)": 0.0986, "(10-10)": 0.098, "(11-20)": 0.102, "(10-11)": 0.0961}}, "r²SCAN with spin–orbit coupling": {"rho_lambda_1e-16_ohm_m2": {"along a": 83.3, "along c": 88.2, "mean": 84.9}, "mean_speed_1e5_m_s": 4.72, "ballistic_conductance_1e15_S_m2": {"(0001)": 0.0888, "(10-10)": 0.088, "(11-20)": 0.0919, "(10-11)": 0.0864}}}, "at_0_K": {"Hall_coefficient_1e-10_m3_C": {"r²SCAN": {"equal_mean_free_paths": {"field along a": -1.12, "field along c": 6.76, "mean": 1.5}, "equal_relaxation_times": {"field along a": 8.73, "field along c": 15.2, "mean": 10.9}}, "PBEsol": {"equal_mean_free_paths": {"field along a": -33.8, "mean": -21.8}, "equal_relaxation_times": {"field along a": -16.6, "field along c": 5.75, "mean": -9.18}}, "LAK": {"equal_mean_free_paths": {"field along a": -2.89, "field along c": -2.54, "mean": -2.77}, "equal_relaxation_times": {"field along a": 12.5, "field along c": 1.32, "mean": 8.74}}, "HSE06": {"equal_mean_free_paths": {"field along a": -0.918, "field along c": 5.34, "mean": 1.17}, "equal_relaxation_times": {"field along a": 12.6, "field along c": 14.3, "mean": 13.2}}, "r²SCAN with spin–orbit coupling": {"equal_mean_free_paths": {"field along a": -6.05, "field along c": -6.91, "mean": -6.34}, "equal_relaxation_times": {"field along a": 4.97, "field along c": 14.5, "mean": 8.15}}}, "largest_change_of_a_component_with_finer_meshes_and_sheets_in_r²SCAN": {"equal_mean_free_paths": {"1e-10_m3_C": 0.039, "percent_of_the_largest_component": 0.6}, "equal_relaxation_times": {"1e-10_m3_C": 0.15, "percent_of_the_largest_component": 1.0}}}, "copper_calculated_likewise": {"Hall_coefficient_at_295_K_1e-10_m3_C": {"with_the_phonons'_scattering": {"r²SCAN": -0.399, "PBEsol": -0.389, "RPBE": -0.477}, "equal_mean_free_paths": {"r²SCAN": -0.357, "PBEsol": -0.358, "LAK": -0.35, "HSE06": -0.375}, "equal_relaxation_times": {"r²SCAN": -0.452, "PBEsol": -0.453, "LAK": -0.444, "HSE06": -0.472}}, "transverse_magnetoresistance_at_100_T_nm_percent": {"r²SCAN": 0.027, "PBEsol": 0.027, "LAK": 0.027, "HSE06": 0.028}}, "structure_in_r²SCAN": {"conventional_cell": {"lengths_A": [9.6675, 9.6675, 7.5783], "angles_deg": [90.0, 90.0, 120.0]}, "primitive_vectors_A": [[9.6675, 0.0, 0.0], [-4.8337, 8.3723, 0.0], [0.0, 0.0, 7.5783]], "fractional_sites": [["Na", 0.0, 0.0, 0.25], ["Na", 0.0, 0.0, 0.75], ["Na", 0.4677, 0.9355, 0.25], ["Na", 0.0645, 0.5323, 0.25], ["Na", 0.4677, 0.5323, 0.25], ["Na", 0.5323, 0.0645, 0.75], ["Na", 0.9355, 0.4677, 0.75], ["Na", 0.5323, 0.4677, 0.75], ["Au", 0.3333, 0.6667, 0.5371], ["Au", 0.6667, 0.3333, 0.0371], ["Au", 0.6667, 0.3333, 0.4629], ["Au", 0.3333, 0.6667, 0.9629], ["Sn", 0.171, 0.342, 0.5541], ["Sn", 0.658, 0.829, 0.5541], ["Sn", 0.171, 0.829, 0.5541], ["Sn", 0.829, 0.658, 0.0541], ["Sn", 0.342, 0.171, 0.0541], ["Sn", 0.829, 0.171, 0.0541], ["Sn", 0.342, 0.171, 0.4459], ["Sn", 0.829, 0.658, 0.4459], ["Sn", 0.829, 0.171, 0.4459], ["Sn", 0.658, 0.829, 0.9459], ["Sn", 0.171, 0.342, 0.9459], ["Sn", 0.171, 0.829, 0.9459]]}, "notes_on_the_results": {"doubts": ["The mean Hall coefficient's sign depends on the scattering: r²SCAN's for equal paths is the opposite of that for equal times, and so may be wrong.", "In r²SCAN its bands' parts of the mean Hall coefficient for equal paths nearly cancel, so unequal scattering could change even its sign.", "In LAK the Hall tensor's terms change sharply with energy, which our row of energies may not resolve, so at 295 K it may be 10% off or more."]}, "run_times": ["r²SCAN relaxation of the crystal, with a search for lower electronic states, in our DFT code (24 atoms): 112 s on 32 vCPUs (AMD EPYC).", "r²SCAN Fermi sheets at 295 K, with their orbits in a magnetic field, in our DFT code, in which at least one calculation stopped for want of memory: 75 s on 16 vCPUs (AMD EPYC).", "r²SCAN Fermi sheets at 295 K, with their orbits in a magnetic field, in our DFT code (24 atoms): 157 s on 16 vCPUs (Intel Xeon).", "r²SCAN Fermi sheets at 0 K, with their orbits in a magnetic field, in our DFT code, 2 runs (24 atoms): 68 to 204 s each on 16 vCPUs (AMD EPYC, Intel Xeon).", "PBEsol Fermi sheets at 295 K, with their orbits in a magnetic field, in our DFT code, in which at least one calculation stopped for want of memory: 115 s on 16 vCPUs (AMD EPYC).", "PBEsol Fermi sheets at 295 K, with their orbits in a magnetic field, in our DFT code (24 atoms): 148 s on 16 vCPUs (Intel Xeon).", "PBEsol Fermi sheets at 0 K, with their orbits in a magnetic field, in our DFT code (24 atoms): 57 s on 16 vCPUs (Intel Xeon).", "LAK Fermi sheets at 295 K, with their orbits in a magnetic field, in our DFT code, in which at least one calculation stopped for want of memory: 128 s on 16 vCPUs (AMD EPYC).", "LAK Fermi sheets at 295 K, with their orbits in a magnetic field, in our DFT code (24 atoms): 90 s on 16 vCPUs (AMD EPYC).", "LAK Fermi sheets at 0 K, with their orbits in a magnetic field, in our DFT code (24 atoms): 126 s on 16 vCPUs (Intel Xeon).", "HSE06 Fermi sheets at 295 K, with their orbits in a magnetic field, in our DFT code, in which at least one calculation stopped for want of memory: 349 s on 16 vCPUs (Intel Xeon).", "HSE06 Fermi sheets at 295 K, with their orbits in a magnetic field, in our DFT code (24 atoms): 285 s on 16 vCPUs (Intel Xeon).", "HSE06 Fermi sheets at 0 K, with their orbits in a magnetic field, in our DFT code (24 atoms): 121 s on 16 vCPUs (AMD EPYC).", "r²SCAN with spin–orbit coupling Fermi sheets at 295 K, with their orbits in a magnetic field, in our DFT code, in which at least one calculation stopped for want of memory: 446 s on 16 vCPUs (Intel Xeon).", "r²SCAN with spin–orbit coupling Fermi sheets at 295 K, with their orbits in a magnetic field, in our DFT code (24 atoms): 195 s on 16 vCPUs (Intel Xeon).", "r²SCAN with spin–orbit coupling Fermi sheets at 0 K, with their orbits in a magnetic field, in our DFT code (24 atoms): 327 s on 16 vCPUs (Intel Xeon).", "r²SCAN Fermi sheets at 295 K, for the sum over their triangles, in our DFT code (24 atoms): 453 s on 16 vCPUs (AMD EPYC).", "PBEsol Fermi sheets at 295 K, for the sum over their triangles, in our DFT code (24 atoms): 792 s on 16 vCPUs (Intel Xeon).", "LAK Fermi sheets at 295 K, for the sum over their triangles, in our DFT code (24 atoms): 717 s on 16 vCPUs (Intel Xeon).", "HSE06 Fermi sheets at 295 K, for the sum over their triangles, in our DFT code (24 atoms): 1,154 s on 16 vCPUs (Intel Xeon).", "r²SCAN with spin–orbit coupling Fermi sheets at 295 K, for the sum over their triangles, in our DFT code, in which at least one calculation stopped for want of memory: 314 s on 16 vCPUs (AMD EPYC).", "r²SCAN with spin–orbit coupling Fermi sheets at 295 K, for the sum over their triangles, in our DFT code (24 atoms): 2,738 s on 32 vCPUs (Intel Xeon)."]}